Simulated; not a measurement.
{"material": "Mo₀.₇₅W₀.₂₅Se₂ on WTeSe", "family": "stacked monolayers of transition-metal dichalcogenides", "design": {"first": "WTeSe", "second": "Mo0.75W0.25Se2"}, "what": "The band offsets of one monolayer on another. The barrier for an electron is the second sheet's conduction edge less the first's, and for a hole the first's valence edge less the second's. Where a sheet's two faces are of different elements, the one named last faces the other sheet. A polar sheet's free structure may be given either way up. No sheet's stability was tested. Structures are Cartesian, in Å.", "method": "Each free sheet is relaxed in r²SCAN+rVV10 within its structure type, after a rough relaxation in PBEsol. Its band edges against the vacuum are HSE06's, with r²SCAN's shift by spin–orbit coupling. A slightly strained common cell, relaxed in r²SCAN+rVV10, adds the dipole that joining makes. It stands for a twisted or incommensurate stack, on which the spacing and binding depend. The sheets' mixing of states and screening of each other are left out, as are excitons, and an alloy is one ordered cell. All is in VASP, without spin polarisation.", "check_against_measurements": {"summary": "Five measured barriers for electrons, all between dichalcogenides of Mo, W or Pt, were missed by 0.07 eV on average, and the difference between two that share a sheet by 0.13 eV, against 0.29 for predicting no change. Three are differences of excitons' energies that neglect their binding, so are probably too small (Baranowski 2017, Catanzaro 2023, Zhao 2024), one is converted from a valence offset (Li 2021, with Goryca 2019's gaps), and the only one from tunnelling spectra was missed by 0.26 eV (Zhang 2025). No polar sheet, no sheet of Zr, Hf or Pd, and no gap or binding energy was checked.", "properties": {"barrier for electrons": {"bar": "missed, with only five measured junctions and four independent changes, where it asks for six of each (their error in a change was 0.13 eV, against 0.29 for predicting none)", "least_change_taken_as_resolved": "0.3 eV"}}, "failed": {"barrier for holes": "an error in a change of 1.12 eV, against a bar of 0.35 and 1.07 for predicting no change, mostly through three doubtful measurements among nine"}}, "caution": "Some of these results are doubtful; see the notes after them.", "first": {"name": "WTeSe", "formula": "WTeSe", "structure_type": "trigonal prisms, like MoS₂", "edges_against_the_facing_vacuum_eV": {"r2SCAN": {"valence": -5.487, "conduction": -4.011}, "HSE06": {"valence": -5.675, "conduction": -3.876}, "HSE06_with_spin_orbit_shift": {"valence": -5.42, "conduction": -3.926}}, "edges_in_this_cell's_zone": ["K", "K"], "gap_eV": 1.493, "least_direct_gap_eV": 1.493, "vacuum_rise_from_far_to_facing_side_eV": 0.772, "before_relaxing": {"symbols": ["Se", "W", "Te"], "cell": [[3.3667, 0.0, 0.0], [-1.68335, 2.915648, 0.0], [0.0, 0.0, 17.626594]], "positions": [[-0.0, 1.943765, 7.0], [0.0, 0.0, 8.681272], [-0.0, 1.943765, 10.626594]]}, "relaxed": {"symbols": ["Se", "W", "Te"], "cell": [[3.420132, 0.0, 0.0], [-1.710066, 2.961921, 0.0], [0.0, 0.0, 17.471381]], "positions": [[-0.0, 1.974614, 7.0], [-0.0, 0.0, 8.614194], [-0.0, 1.974614, 10.471381]]}}, "second": {"name": "Mo0.75W0.25Se2", "formula": "Mo3WSe8", "structure_type": "trigonal prisms, with the metals ordered in a 2×2 cell", "edges_against_the_facing_vacuum_eV": {"r2SCAN": {"valence": -5.492, "conduction": -3.923}, "HSE06": {"valence": -5.688, "conduction": -3.773}, "HSE06_with_spin_orbit_shift": {"valence": -5.556, "conduction": -3.78}}, "edges_in_this_cell's_zone": ["K", "K"], "gap_eV": 1.776, "least_direct_gap_eV": 1.776, "vacuum_rise_from_far_to_facing_side_eV": -0.0, "before_relaxing": {"symbols": ["Se", "Mo", "Se", "Se", "Mo", "Se", "Se", "Mo", "Se", "Se", "W", "Se"], "cell": [[6.7072, 0.0, 0.0], [-3.3536, 5.808606, 0.0], [0.0, 0.0, 17.349461]], "positions": [[-0.0, 1.936202, 7.0], [0.0, 0.0, 8.674731], [-0.0, 1.936202, 10.349461], [-1.6768, 4.840505, 7.0], [-1.6768, 2.904303, 8.674731], [-1.6768, 4.840505, 10.349461], [3.3536, 1.936202, 7.0], [3.3536, 0.0, 8.674731], [3.3536, 1.936202, 10.349461], [1.6768, 4.840505, 7.0], [1.6768, 2.904303, 8.674731], [1.6768, 4.840505, 10.349461]]}, "relaxed": {"symbols": ["Se", "Mo", "Se", "Se", "Mo", "Se", "Se", "Mo", "Se", "Se", "W", "Se"], "cell": [[6.615529, 0.0, 0.0], [-3.307764, 5.729216, 0.0], [0.0, 0.0, 17.323961]], "positions": [[0.001049, 1.910344, 7.00189], [-3.303195, 5.726578, 8.661981], [0.001049, 1.910344, 10.322072], [-1.653882, 4.774347, 7.0], [-1.653882, 2.869885, 8.661981], [-1.653882, 4.774347, 10.323961], [3.306716, 1.910344, 7.00189], [-0.00457, 5.726578, 8.661981], [3.306716, 1.910344, 10.322072], [1.653882, 4.773136, 7.00189], [1.653882, 2.864608, 8.661981], [1.653882, 4.773136, 10.322072]]}}, "alignment": "type I, with both carriers lowest in WTeSe", "barriers_from_first_into_second_eV": {"electron": 0.147, "hole": 0.136}, "stack": {"principal_strains": [[-0.0075, -0.0075], [0.0077, 0.0077]], "spacing_A": 3.535, "rigid_binding_meV_per_A2": 17.45, "rise_of_second_sheet_by_the_dipole_eV": 0.001, "before_relaxing": {"symbols": ["Se", "W", "Te", "Se", "W", "Te", "Se", "W", "Te", "Se", "W", "Te", "Se", "W", "Te", "Se", "W", "Te", "Se", "W", "Te", "Se", "W", "Te", "Se", "W", "Te", "Se", "W", "Te", "Se", "W", "Te", "Se", "W", "Te", "Se", "W", "Te", "Se", "W", "Te", "Se", "W", "Te", "Se", "W", "Te", "Se", "W", "Te", "Se", "W", "Te", "Se", "W", "Te", "Se", "W", "Te", "Se", "W", "Te", "Se", "W", "Te", "Se", "W", "Te", "Se", "W", "Te", "Se", "W", "Te", "Se", "W", "Te", "Se", "W", "Te", "Se", "Mo", "Se", "Se", "Mo", "Se", "Se", "Mo", "Se", "Se", "W", "Se", "Se", "Mo", "Se", "Se", "Mo", "Se", "Se", "Mo", "Se", "Se", "W", "Se", "Se", "Mo", "Se", "Se", "Mo", "Se", "Se", "Mo", "Se", "Se", "W", "Se", "Se", "Mo", "Se", "Se", "Mo", "Se", "Se", "Mo", "Se", "Se", "W", "Se", "Se", "Mo", "Se", "Se", "Mo", "Se", "Se", "Mo", "Se", "Se", "W", "Se", "Se", "Mo", "Se", "Se", "Mo", "Se", "Se", "Mo", "Se", "Se", "W", "Se", "Se", "Mo", "Se", "Se", "Mo", "Se", "Se", "Mo", "Se", "Se", "W", "Se"], "cell": [[17.637796, 0.0, 0.0], [-8.818898, 15.27478, 0.0], [0.0, 0.0, 24.071342]], "positions": [[-3.91951, 13.577582, 10.471381], [-5.879265, 13.577582, 8.857187], [-3.91951, 13.577582, 7.0], [-3.91951, 10.183186, 10.471381], [-5.879265, 10.183186, 8.857187], [-3.91951, 10.183186, 7.0], [-0.979877, 11.880384, 10.471381], [-2.939632, 11.880384, 8.857187], [-0.979877, 11.880384, 7.0], [1.959755, 13.577582, 10.471381], [0.0, 13.577582, 8.857187], [1.959755, 13.577582, 7.0], [-0.979877, 8.485989, 10.471381], [-2.939633, 8.485989, 8.857187], [-0.979877, 8.485989, 7.0], [1.959755, 10.183186, 10.471381], [0.0, 10.183186, 8.857187], [1.959755, 10.183186, 7.0], [4.899388, 11.880384, 10.471381], [2.939633, 11.880384, 8.857187], [4.899388, 11.880384, 7.0], [7.839021, 13.577582, 10.471381], [5.879266, 13.577582, 8.857187], [7.839021, 13.577582, 7.0], [-0.979877, 5.091593, 10.471381], [-2.939633, 5.091593, 8.857187], [-0.979877, 5.091593, 7.0], [1.959755, 6.788791, 10.471381], [0.0, 6.788791, 8.857187], [1.959755, 6.788791, 7.0], [4.899388, 8.485989, 10.471381], [2.939633, 8.485989, 8.857187], [4.899388, 8.485989, 7.0], [7.839021, 10.183186, 10.471381], [5.879266, 10.183186, 8.857187], [7.839021, 10.183186, 7.0], [-6.859143, 11.880384, 10.471381], [8.818898, 11.880384, 8.857187], [-6.859143, 11.880384, 7.0], [1.959755, 3.394395, 10.471381], [0.0, 3.394395, 8.857187], [1.959755, 3.394395, 7.0], [4.899388, 5.091593, 10.471381], [2.939633, 5.091593, 8.857187], [4.899388, 5.091593, 7.0], [7.839021, 6.788791, 10.471381], [5.879266, 6.788791, 8.857187], [7.839021, 6.788791, 7.0], [10.778654, 8.485989, 10.471381], [8.818898, 8.485989, 8.857187], [10.778654, 8.485989, 7.0], [1.959755, 0.0, 10.471381], [0.0, 0.0, 8.857187], [1.959755, 0.0, 7.0], [4.899388, 1.697198, 10.471381], [2.939633, 1.697198, 8.857187], [4.899388, 1.697198, 7.0], [7.839021, 3.394395, 10.471381], [5.879266, 3.394395, 8.857187], [7.839021, 3.394395, 7.0], [10.778653, 5.091593, 10.471381], [8.818898, 5.091593, 8.857187], [10.778653, 5.091593, 7.0], [-3.91951, 6.788791, 10.471381], [11.758531, 6.788791, 8.857187], [-3.91951, 6.788791, 7.0], [7.839021, 0.0, 10.471381], [5.879265, 0.0, 8.857187], [7.839021, 0.0, 7.0], [10.778653, 1.697198, 10.471381], [8.818898, 1.697198, 8.857187], [10.778653, 1.697198, 7.0], [13.718286, 3.394395, 10.471381], [11.758531, 3.394395, 8.857187], [13.718286, 3.394395, 7.0], [13.718286, 0.0, 10.471381], [11.758531, 0.0, 8.857187], [13.718286, 0.0, 7.0], [-0.979878, 1.697198, 10.471381], [14.698164, 1.697198, 8.857187], [-0.979878, 1.697198, 7.0], [9.757621, 7.079789, 17.069452], [11.645103, 2.35613, 15.409361], [9.757621, 7.079789, 13.74927], [10.388741, 3.806852, 17.071342], [11.016922, 5.620254, 15.409361], [10.388741, 3.806852, 13.747381], [6.610012, 8.170153, 17.069452], [8.504199, 3.444171, 15.409361], [6.610012, 8.170153, 13.74927], [7.239534, 4.899061, 17.069452], [7.869056, 6.716334, 15.409361], [7.239534, 4.899061, 13.74927], [11.017464, 0.533455, 17.069452], [4.086048, 11.084576, 15.409361], [11.017464, 0.533455, 13.74927], [2.829686, 12.535297, 17.071342], [3.457866, 14.348699, 15.409361], [2.829686, 12.535297, 13.747381], [7.869854, 1.623819, 17.069452], [0.945144, 12.172617, 15.409361], [7.869854, 1.623819, 13.74927], [-0.319521, 13.627506, 17.069452], [9.128899, 0.17, 15.409361], [-0.319521, 13.627506, 13.74927], [3.458408, 9.2619, 17.069452], [5.34589, 4.538242, 15.409361], [3.458408, 9.2619, 13.74927], [4.089528, 5.988963, 17.071342], [4.717709, 7.802365, 15.409361], [4.089528, 5.988963, 13.747381], [0.310799, 10.352264, 17.069452], [2.204986, 5.626283, 15.409361], [0.310799, 10.352264, 13.74927], [0.940321, 7.081172, 17.069452], [1.569843, 8.898445, 15.409361], [0.940321, 7.081172, 13.74927], [4.718251, 2.715566, 17.069452], [-2.213165, 13.266687, 15.409361], [4.718251, 2.715566, 13.74927], [-3.469527, 14.717409, 17.071342], [5.977551, 1.256031, 15.409361], [-3.469527, 14.717409, 13.747381], [1.570642, 3.80593, 17.069452], [-5.354069, 14.354728, 15.409361], [1.570642, 3.80593, 13.74927], [2.200164, 0.534838, 17.069452], [2.829686, 2.352111, 15.409361], [2.200164, 0.534838, 13.74927], [-2.840805, 11.444012, 17.069452], [-0.953323, 6.720353, 15.409361], [-2.840805, 11.444012, 13.74927], [-2.209685, 8.171075, 17.071342], [-1.581504, 9.984476, 15.409361], [-2.209685, 8.171075, 13.747381], [-5.988414, 12.534375, 17.069452], [-4.094227, 7.808394, 15.409361], [-5.988414, 12.534375, 13.74927], [12.278905, 9.263283, 17.069452], [-4.72937, 11.080557, 15.409361], [12.278905, 9.263283, 13.74927], [-1.580962, 4.897678, 17.069452], [17.944316, 0.174019, 15.409361], [-1.580962, 4.897678, 13.74927], [16.687954, 1.624741, 17.071342], [-0.321662, 3.438142, 15.409361], [16.687954, 1.624741, 13.747381], [12.909225, 5.988041, 17.069452], [14.803412, 1.26206, 15.409361], [12.909225, 5.988041, 13.74927], [13.538747, 2.716949, 17.069452], [14.168269, 4.534223, 15.409361], [13.538747, 2.716949, 13.74927], [8.497779, 13.626123, 17.069452], [10.385261, 8.902464, 15.409361], [8.497779, 13.626123, 13.74927], [9.128898, 10.353186, 17.071342], [9.757079, 12.166588, 15.409361], [9.128898, 10.353186, 13.747381], [5.35017, 14.716487, 17.069452], [7.244357, 9.990505, 15.409361], [5.35017, 14.716487, 13.74927], [5.979692, 11.445395, 17.069452], [6.609214, 13.262668, 15.409361], [5.979692, 11.445395, 13.74927]]}, "relaxed": {"symbols": ["Se", "W", "Te", "Se", "W", "Te", "Se", "W", "Te", "Se", "W", "Te", "Se", "W", "Te", "Se", "W", "Te", "Se", "W", "Te", "Se", "W", "Te", "Se", "W", "Te", "Se", "W", "Te", "Se", "W", "Te", "Se", "W", "Te", "Se", "W", "Te", "Se", "W", "Te", "Se", "W", "Te", "Se", "W", "Te", "Se", "W", "Te", "Se", "W", "Te", "Se", "W", "Te", "Se", "W", "Te", "Se", "W", "Te", "Se", "W", "Te", "Se", "W", "Te", "Se", "W", "Te", "Se", "W", "Te", "Se", "W", "Te", "Se", "W", "Te", "Se", "Mo", "Se", "Se", "Mo", "Se", "Se", "Mo", "Se", "Se", "W", "Se", "Se", "Mo", "Se", "Se", "Mo", "Se", "Se", "Mo", "Se", "Se", "W", "Se", "Se", "Mo", "Se", "Se", "Mo", "Se", "Se", "Mo", "Se", "Se", "W", "Se", "Se", "Mo", "Se", "Se", "Mo", "Se", "Se", "Mo", "Se", "Se", "W", "Se", "Se", "Mo", "Se", "Se", "Mo", "Se", "Se", "Mo", "Se", "Se", "W", "Se", "Se", "Mo", "Se", "Se", "Mo", "Se", "Se", "Mo", "Se", "Se", "W", "Se", "Se", "Mo", "Se", "Se", "Mo", "Se", "Se", "Mo", "Se", "Se", "W", "Se"], "cell": [[17.637796, 0.0, 0.0], [-8.818898, 15.27478, 0.0], [0.0, 0.0, 24.335094]], "positions": [[-3.920393, 13.574076, 10.493593], [-5.879474, 13.575829, 8.867684], [-3.919532, 13.577582, 7.000855], [-3.91865, 10.182935, 10.495238], [11.758525, 10.182534, 8.869956], [-3.919523, 10.183158, 7.001032], [-0.979729, 11.880207, 10.495931], [-2.939405, 11.879665, 8.868956], [-0.97986, 11.880346, 7.001045], [1.957554, 13.579409, 10.494524], [-0.000495, 13.577555, 8.869047], [1.959783, 13.577623, 7.000944], [-0.976619, 8.487175, 10.493941], [-2.938762, 8.486565, 8.868787], [-0.97983, 8.48597, 7.000884], [1.960108, 10.183993, 10.495454], [0.000525, 10.18363, 8.869861], [1.959749, 10.183182, 7.001025], [4.895647, 11.881829, 10.493103], [2.938769, 11.880883, 8.868844], [4.899402, 11.880362, 7.000827], [7.834396, 13.576921, 10.488241], [5.877693, 13.577726, 8.867251], [7.83904, 13.577646, 7.000386], [-0.975724, 5.093216, 10.487698], [14.698818, 5.092932, 8.868092], [-0.979853, 5.09155, 7.000315], [1.96349, 6.788103, 10.492106], [0.001673, 6.789776, 8.867726], [1.959788, 6.788724, 7.000734], [4.899044, 8.485098, 10.49517], [2.940274, 8.486415, 8.868954], [4.899403, 8.486003, 7.001048], [7.835923, 10.182637, 10.494274], [5.878537, 10.183144, 8.869994], [7.838969, 10.183184, 7.000967], [10.775821, 11.878082, 10.492363], [8.817958, 11.879466, 8.868127], [10.778641, 11.880345, 7.000767], [1.962607, 3.391301, 10.487249], [0.000883, 3.394658, 8.865976], [1.959766, 3.39439, 7.000295], [4.901939, 5.088954, 10.493648], [2.941022, 5.091415, 8.868709], [4.899336, 5.091561, 7.000894], [7.839151, 6.788476, 10.496427], [5.879716, 6.788629, 8.869629], [7.839035, 6.788755, 7.001194], [10.778147, 8.48675, 10.495461], [8.818598, 8.485764, 8.869792], [10.778683, 8.486, 7.001086], [1.958514, -0.003793, 10.487276], [-0.000538, -0.000792, 8.866931], [1.959683, -3.4e-05, 7.000277], [4.900427, 1.692868, 10.491874], [2.940347, 1.695869, 8.866843], [4.899402, 1.697129, 7.000719], [7.839995, 3.393548, 10.495274], [5.879879, 3.393644, 8.868907], [7.839027, 3.394422, 7.001052], [10.779825, 5.094263, 10.494591], [8.818908, 5.091823, 8.870642], [10.778652, 5.091584, 7.001001], [-3.916827, 6.791815, 10.492877], [11.75874, 6.789471, 8.869237], [-3.919444, 6.788733, 7.000817], [7.838654, -0.001188, 10.495357], [5.879406, -0.001277, 8.869462], [7.83898, -1.6e-05, 7.001031], [10.777697, 1.700262, 10.493218], [8.818425, 1.697243, 8.869124], [10.778684, 1.69717, 7.000835], [13.719456, 3.398802, 10.488508], [11.758008, 3.395663, 8.868333], [13.71833, 3.394423, 7.000419], [13.715154, 0.003085, 10.488579], [11.757146, 0.000813, 8.868879], [13.718241, 4.1e-05, 7.000387], [16.657638, 1.697777, 10.484326], [14.697402, 1.698079, 8.86625], [16.657948, 1.69716, 7.0], [9.756956, 7.079876, 17.331313], [11.643898, 2.355302, 15.680835], [9.756329, 7.078413, 14.025251], [10.388425, 3.806386, 17.333775], [11.015802, 5.618892, 15.680236], [10.387457, 3.804745, 14.024301], [6.610365, 8.169696, 17.331494], [8.504161, 3.44427, 15.679519], [6.611289, 8.170135, 14.025147], [7.2398, 4.899681, 17.331432], [7.86862, 6.716359, 15.679078], [7.238712, 4.900922, 14.02475], [11.01704, 0.533192, 17.331989], [4.086089, 11.084608, 15.679621], [11.01752, 0.530172, 14.027709], [2.82977, 12.535243, 17.333737], [3.457671, 14.346822, 15.680598], [2.831283, 12.532762, 14.023548], [7.870334, 1.623354, 17.331412], [0.945693, 12.172317, 15.678791], [7.870591, 1.624501, 14.02515], [-0.319024, 13.628064, 17.331191], [9.128803, 0.16965, 15.679114], [-0.318545, 13.628305, 14.024842], [3.457812, 9.261918, 17.33132], [5.345296, 4.53989, 15.680333], [3.457678, 9.261815, 14.025227], [4.089754, 5.989125, 17.333839], [4.717507, 7.802674, 15.679739], [4.087611, 5.992002, 14.025306], [0.311124, 10.351858, 17.331043], [2.204803, 5.627855, 15.681629], [0.310171, 10.351428, 14.024505], [0.940366, 7.08217, 17.331844], [1.569482, 8.898993, 15.678923], [0.936295, 7.082537, 14.029105], [4.717701, 2.715701, 17.331769], [-2.213187, 13.267474, 15.679212], [4.717336, 2.719847, 14.029031], [-3.469595, 14.717799, 17.33394], [5.977657, 1.256428, 15.680046], [-3.468159, 14.72078, 14.02514], [1.570607, 3.80525, 17.332444], [-5.352351, 14.355498, 15.681185], [1.568715, 3.808783, 14.034399], [2.200385, 0.535338, 17.332668], [2.829908, 2.35372, 15.682151], [2.202238, 0.539191, 14.033902], [-2.841662, 11.443507, 17.331175], [-0.955009, 6.721147, 15.681073], [-2.841251, 11.445177, 14.025102], [-2.209703, 8.171043, 17.334022], [-1.582023, 9.984081, 15.678959], [-2.213498, 8.170609, 14.024674], [-5.987852, 12.533975, 17.3318], [-4.09448, 7.80819, 15.679952], [-5.985224, 12.536225, 14.028029], [12.279144, 9.263905, 17.331269], [-4.729066, 11.080592, 15.678853], [12.279004, 9.263826, 14.025044], [-1.58147, 4.897528, 17.332245], [0.306987, 0.174575, 15.683547], [-1.585803, 4.896327, 14.032827], [16.687934, 1.624781, 17.335094], [-0.322588, 3.437989, 15.683472], [16.688179, 1.624104, 14.034385], [12.91002, 5.98758, 17.331645], [14.803842, 1.261171, 15.683138], [12.90628, 5.985126, 14.028297], [13.538871, 2.717488, 17.33213], [14.166984, 4.533389, 15.681109], [13.537636, 2.713328, 14.032463], [8.497561, 13.626028, 17.332275], [10.385431, 8.902537, 15.679702], [8.501504, 13.625948, 14.033471], [9.129025, 10.353308, 17.333817], [9.758472, 12.165733, 15.681195], [9.132241, 10.352816, 14.024004], [5.350417, 14.716327, 17.332224], [7.24605, 9.990286, 15.679941], [5.35326, 14.712055, 14.032739], [5.979634, 11.445643, 17.331682], [6.610633, 13.261665, 15.682102], [5.98378, 11.444355, 14.0283]]}}, "notes_on_the_results": {"warnings": ["One barrier is too near zero for this method to settle the type of alignment."]}, "run_times": ["r²SCAN+rVV10 relaxation of a free sheet in VASP, on 9×9 k-points (3 atoms): 325 s on 16 vCPUs (Intel Xeon).", "r²SCAN and HSE06 bands of a free sheet in VASP, on 18×18 k-points (3 atoms): 241 s on 16 vCPUs (Intel Xeon).", "r²SCAN bands of a free sheet with spin–orbit coupling in VASP, on 36×36 k-points (3 atoms): 333 s on 16 vCPUs (AMD EPYC).", "r²SCAN+rVV10 relaxation of a free sheet in VASP, on 5×5 k-points (12 atoms): 1,054 s on 16 vCPUs (AMD EPYC).", "r²SCAN and HSE06 bands of a free sheet in VASP, on 6×6 k-points (12 atoms): 244 s on 60 vCPUs (AMD EPYC).", "r²SCAN bands of a free sheet with spin–orbit coupling in VASP, on 6×6 k-points (12 atoms): 216 s on 60 vCPUs (AMD EPYC).", "r²SCAN+rVV10 search for the stack's spacing in VASP, on 2×2 k-points (165 atoms): 7,907 s on 60 vCPUs (Intel Xeon).", "r²SCAN+rVV10 relaxation of the stack in VASP, on 2×2 k-points (165 atoms): 4,639 s on 60 vCPUs (Intel Xeon).", "r²SCAN+rVV10 energy and dipole of the stack in VASP, on 2×2 k-points (165 atoms): 3,436 s on 60 vCPUs (Intel Xeon).", "r²SCAN+rVV10 energy and dipole of the stack's lower sheet in VASP, on 2×2 k-points (81 atoms): 2,884 s on 60 vCPUs (Intel Xeon).", "r²SCAN+rVV10 energy and dipole of the stack's upper sheet in VASP, on 2×2 k-points (84 atoms): 1,499 s on 60 vCPUs (Intel Xeon)."]}